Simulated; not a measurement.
{"formula": "SrCrHO2", "space_group": "P4/mmm", "property": "Bader charges", "method": {"name": "r²SCAN, with Bader's analysis of the density", "program": "our DFT code", "known_error": "In our tests on over 100 crystals, our DFT code's and VASP's mean charges of an element differed by 0.01 e in the median, and by about 0.3 e at most, in perchlorates, where our DFT code's match a calculation with all the electrons."}, "notes": ["A Bader charge is not an oxidation state: in a salt it's usually smaller, and in an alloy it also counts how the atoms share the space.", "Our own script averages the atoms' charges, and gives any maximum of the density on a bond between two like atoms of a non-metal or metalloid to those atoms.", "The remaining notes are on the crystal's structure and ground state.", "r²SCAN can choose the wrong magnetic order, or give one to a crystal that really has none."], "caution": "The crystal's structure or ground state is in some doubt; see the notes after the results.", "structure": {"cell": {"a": 3.928, "c": 3.55}, "sites": [["Sr", "1a", 0, 0, 0], ["Cr", "1d", 0.5, 0.5, 0.5], ["O", "2e", 0, 0.5, 0.5], ["H", "1c", 0.5, 0.5, 0]], "relaxed_in": "r²SCAN", "starting_structure": "a calculated one from the Materials Project"}, "values": {"mean_charges_e": {"Sr": 1.58, "Cr": 1.67, "O": -1.35, "H": -0.54}, "mean_basin_volumes_Å3": {"Sr": 15.2, "Cr": 8.3, "O": 12.3, "H": 6.8}}, "ground_state": {"method": "r²SCAN", "program": "our DFT code", "energy_above_hull_meV_per_atom": 0, "magnetic_order": "antiferromagnetic"}, "notes_on_the_results": {"notes": ["The remaining notes are on the crystal's structure and ground state.", "Without a U, the gap in r²SCAN of a compound with moments on an open d shell can be several times too narrow."]}, "run_times": {"this_property": ["Our DFT code, r²SCAN single point with Bader charges (10 atoms, 7×7×7 k-mesh, spin-polarised): 20 s on 4 vCPUs (Intel Xeon)."]}}